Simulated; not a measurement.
{"formula": "Sc4Mo2In3C3", "space_group": "C2/c", "property": "Bader charges", "method": {"name": "r²SCAN, with Bader's analysis of the density", "program": "our DFT code", "known_error": "In our tests on over 100 crystals, our DFT code's and VASP's mean charges of an element differed by 0.01 e in the median, and by about 0.3 e at most, in perchlorates, where our DFT code's match a calculation with all the electrons."}, "notes": ["A Bader charge is not an oxidation state: in a salt it's usually smaller, and in an alloy it also counts how the atoms share the space.", "Our own script averages the atoms' charges, and gives any maximum of the density on a bond between two like atoms of a non-metal or metalloid to those atoms.", "Electrons between the atoms, as in an electride, count as an atom's unless the density has a maximum there."], "structure": {"cell": {"a": 9.756, "b": 5.674, "c": 14.82, "beta": 102.97}, "sites": [["Sc", "8f", 0.1123, 0.0732, 0.0859], ["Sc", "8f", 0.2163, 0.0892, 0.4139], ["Mo", "8f", 0.0644, 0.4124, 0.9304], ["In", "4e", 0, 0.8857, 0.25], ["In", "8f", 0.1518, 0.4305, 0.2479], ["C", "4c", 0.25, 0.25, 0], ["C", "8f", 0.0789, 0.2629, 0.4999]], "relaxed_in": "r²SCAN", "starting_structure": "a calculated one from the Open Quantum Materials Database"}, "values": {"mean_charges_e": {"Sc": 1.58, "Mo": 0.78, "In": -0.76, "C": -1.87}, "mean_basin_volumes_Å3": {"Sc": 10.7, "Mo": 16.6, "In": 27.5, "C": 13.8}}, "ground_state": {"method": "r²SCAN", "program": "our DFT code", "energy_above_hull_meV_per_atom": 0, "magnetic_order": "none"}, "run_times": {"this_property": ["Our DFT code, r²SCAN single point with Bader charges (24 atoms, 243 k-points): 50 s on 16 vCPUs (AMD EPYC)."]}}